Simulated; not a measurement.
{"formula": "Rb2BaPa2S7", "space_group": "I4/mmm", "property": "relaxed structure and formation energy", "method": {"name": "r²SCAN+rVV10", "program": "dft", "known_error": "On compounds of Pa to Cm in our tests, with or without rVV10, it missed over 50 measured formation enthalpies by 0.07 to 0.08 eV per atom and 147 volumes by 2.2% on average. Its competing phases and elements may have used any of our builds. Put on one zero, their energies agreed within 0.13 meV per atom in nine of ten, but about one magnetic run in fifty ended in another state."}, "notes": ["A learned potential took the relaxation's first steps, and DFT finished it. No distortion of lower symmetry was looked for, except any that an order of spins or orbitals brings, so the crystal may be unstable against one.", "The values with spin–orbit coupling rest on a further run, with no atom moved. All the others leave it out. With Pa to Cm we haven't tested the coupling's effect on the formation energy against measurement, and it can differ much between functionals and between programs.", "The hull is built from a list of measured and predicted phases of these elements, in the same method. Most of those were relaxed by a learned potential and then loosely by DFT, which in a few left the potential's cell as it was.", "In our tests the cohesive energies of Th to Cm missed by up to 1 eV per atom.", "A label such as S1 counts that element's sites, in the structure's order.", "The formation energy is relative to bcc Rb, bcc Ba, tetragonal Pa and orthorhombic S₈.", "Our list of phases has no other structure of this formula, so none was compared.", "Few compounds of Pa have been made, so a missing competing phase is likelier than usual.", "Protactinium has no stable isotope, so this crystal is radioactive.", "The gap in r²SCAN+rVV10 is typically 20 to 30% too narrow, by our tests.", "With spin–orbit coupling a gap in r²SCAN+rVV10 is usually too narrow, so it needn't be nearer the real one than the gap without."], "structure": {"cell": {"a": 5.242, "c": 26.787}, "sites": [["Rb", "4e", 0, 0, 0.1853], ["Ba", "2a", 0, 0, 0], ["Pa", "4e", 0, 0, 0.4012], ["S", "2b", 0, 0, 0.5], ["S", "4e", 0, 0, 0.3087], ["S", "8g", 0, 0.5, 0.0875]], "relaxed_in": "r²SCAN+rVV10", "before_relaxation": {"source": "a calculated one from the Alexandria database", "space_group": "I4/mmm", "cell": {"a": 5.283, "c": 27.241}, "sites": [["Rb", "4e", 0, 0, 0.1867], ["Ba", "2a", 0, 0, 0], ["Pa", "4e", 0, 0, 0.4024], ["S", "2b", 0, 0, 0.5], ["S", "4e", 0, 0, 0.311], ["S", "8g", 0, 0.5, 0.0872]]}}, "values": {"formation_energy_eV_per_atom": -1.91, "energy_above_hull_meV_per_atom": 10, "cohesive_energy_eV_per_atom": 5.17, "band_gap_eV": 1.63, "gap_is_direct": false, "least_direct_gap_eV": 1.72, "density_g_per_cm3": 4.49, "volume_Å3_per_atom": 30.67, "magnetic_order": "none", "formation_energy_with_spin_orbit_eV_per_atom": -1.92, "band_gap_with_spin_orbit_eV": 1.45, "least_direct_gap_with_spin_orbit_eV": 1.45, "dimensions_of_bonding": 3, "is_polar": false, "nearest_neighbours_Å": {"Pa–S": 2.48, "Rb–S": 3.31, "Ba–S": 3.52}, "neighbours": {"Rb": "9 S (1 at 3.31, 4 at 3.70 and 4 at 3.71 Å)", "Ba": "12 S (8 at 3.52 and 4 at 3.71 Å) [BaS₁₂ cuboctahedron]", "Pa": "6 S (1 at 2.48, 4 at 2.64 and 1 at 2.65 Å) [PaS₆ octahedron, angles 83 to 97°]", "S1": "2 Pa at 2.65 Å (180° apart) and 4 Ba at 3.71 Å", "S2": "1 Pa at 2.48 Å and 5 Rb (1 at 3.31 and 4 at 3.71 Å)", "S3": "2 Pa at 2.64 Å (167° apart), 2 Ba at 3.52 Å and 2 Rb at 3.70 Å"}, "lowest_mixture_of_other_formulas": [{"formula": "RbPaS3", "space_group": "Pm-3m", "share_of_atoms": 0.458, "formation_energy_eV_per_atom": -1.804, "structure_is_from": "OQMD"}, {"formula": "Ba5Pa3S12", "space_group": "P-62m", "share_of_atoms": 0.333, "formation_energy_eV_per_atom": -2.245, "structure_is_by_analogy": true}, {"formula": "Rb3PaS4", "space_group": "P2/c", "share_of_atoms": 0.183, "formation_energy_eV_per_atom": -1.719, "structure_is_by_analogy": true}, {"formula": "Rb3PaS8", "space_group": "I-42m", "share_of_atoms": 0.025, "formation_energy_eV_per_atom": -1.195, "structure_is_by_analogy": true}], "energy_above_that_mixture_meV_per_atom": 10}, "notes_on_the_results": {"notes": ["Through its 12 S, Ba shares faces with 4 Ba and 8 Pa, and corners with 4 Ba. Through its 6 S, Pa shares faces with 4 Ba, and corners with 5 Pa (Pa–S–Pa 167 to 180°). That count leaves out Rb.", "No moments survive from a start with parallel spins.", "The band gap is indirect, from the zone-boundary point k = (0.5, 0.5, 0) to Γ. The least direct gap lies at the zone-boundary point k = (0.5, 0.5, 0). Here k is in the reciprocal axes of the conventional cell."]}, "run_times": {"relaxation_and_ground_state": ["The learned potential PET-MAD, first guess at the structure, which DFT may not use (12 atoms): 15 s on 4 vCPUs (AMD EPYC).", "r²SCAN+rVV10 single point, 3 runs (12 atoms): from 10 s (25 k-points) to 20 s (100 k-points) on 4 vCPUs (Intel Xeon), summing to 50 s.", "r²SCAN+rVV10 relaxation (12 atoms, 25 k-points, 7 steps): 29 s on 4 vCPUs (Intel Xeon).", "r²SCAN+rVV10 single point with band energies, 2 runs (12 atoms, 25 k-points): 13 s (bands at 11 k-points) and 21 s (bands at 31 k-points) on 4 vCPUs (Intel Xeon).", "r²SCAN+rVV10+SOC single point with band energies, 2 runs (12 atoms, 25 k-points): 16 s (bands at 7 k-points) and 21 s (with a search for the band edges over many further k-points) on 16 vCPUs (Intel Xeon).", "Together these used 18 vCPU-minutes."]}}